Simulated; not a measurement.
{"formula": "KTlZnI4", "space_group": "P2_1/m", "property": "relaxed structure and formation energy", "method": {"name": "r²SCAN+rVV10", "program": "our DFT code"}, "notes": ["A learned potential took the relaxation's first steps, and DFT finished it. No distortion of lower symmetry was looked for, except any that an order of spins or orbitals brings, so the crystal may be unstable against one.", "The values with spin–orbit coupling rest on a further run, with no atom moved. All the others leave it out. In our tests on six compounds, our DFT code and VASP differed by 0.01 eV per atom on average in the coupling's effect on the formation energy.", "The hull is built from a list of measured and predicted phases of these elements, in the same method. Most of those were relaxed by a learned potential and then loosely by DFT, which in a few left the potential's cell as it was.", "Without spin–orbit coupling, which lowers free atoms of Tl, Pb, Bi and Po, the cohesive energy is too high.", "A label such as I1 counts that element's sites, in the structure's order.", "The formation energy is relative to bcc K, hcp Tl, hcp Zn and solid I₂.", "Our list of phases has no other structure of this formula, so none was compared.", "Without spin–orbit coupling, the gap in r²SCAN+rVV10 of a halide of Tl or Pb is typically about 10% too narrow.", "With spin–orbit coupling a gap in r²SCAN+rVV10 is usually too narrow, so it needn't be nearer the real one than the gap without."], "structure": {"cell": {"a": 7.774, "b": 7.93, "c": 9.348, "beta": 107.92}, "sites": [["K", "2e", 0.2295, 0.25, 0.0573], ["Tl", "2e", 0.2521, 0.25, 0.5658], ["Zn", "2e", 0.7789, 0.25, 0.2015], ["I", "2e", 0.5888, 0.25, 0.3862], ["I", "2e", 0.5972, 0.25, 0.9161], ["I", "4f", -0.0045, 0.005, 0.7392]], "relaxed_in": "r²SCAN+rVV10", "before_relaxation": {"source": "a calculated one from the Alexandria database", "space_group": "P2_1/m", "cell": {"a": 8.062, "b": 8.111, "c": 9.623, "beta": 107.81}, "sites": [["K", "2e", 0.23, 0.25, 0.0584], ["Tl", "2e", 0.2499, 0.25, 0.5639], ["Zn", "2e", 0.7712, 0.25, 0.2003], ["I", "2e", 0.5835, 0.25, 0.3799], ["I", "2e", 0.5946, 0.25, 0.9212], ["I", "4f", 0.0064, 0.0021, 0.7398]]}}, "values": {"formation_energy_eV_per_atom": -0.984, "energy_above_hull_meV_per_atom": 6, "cohesive_energy_eV_per_atom": 2.52, "band_gap_eV": 3.29, "gap_is_direct": false, "least_direct_gap_eV": 3.3, "density_g_per_cm3": 4.95, "volume_Å3_per_atom": 39.16, "magnetic_order": "none", "formation_energy_with_spin_orbit_eV_per_atom": -0.947, "band_gap_with_spin_orbit_eV": 2.87, "least_direct_gap_with_spin_orbit_eV": 2.9, "dimensions_of_bonding": 3, "is_polar": false, "nearest_neighbours_Å": {"Zn–I": 2.6, "K–I": 3.46, "Tl–I": 3.52}, "neighbours": {"K": "8 I (6 at 3.46 to 3.58 and 2 at 4.17 Å) and 2 Zn at 4.06 and 4.12 Å [1 more I at 4.68 Å]", "Tl": "8 I (3 at 3.52, 3 at 3.54 and 2 at 4.14 Å) [1 more I at 4.91 Å]", "Zn": "4 I (1 at 2.60, 1 at 2.61 and 2 at 2.62 Å) [ZnI₄ tetrahedron, angles 101 to 116°]", "I1": "1 Zn at 2.60 Å, 1 K at 3.46 Å and 3 Tl (1 at 3.52 and 2 at 4.14 Å)", "I2": "1 Zn at 2.61 Å, 3 K (1 at 3.50 and 2 at 4.17 Å) and 1 Tl at 3.54 Å", "I3": "1 Zn at 2.62 Å, 2 Tl at 3.52 and 3.54 Å and 2 K at 3.55 and 3.58 Å"}, "lowest_mixture_of_other_formulas": [{"formula": "K2ZnI4", "space_group": "P2_1", "share_of_atoms": 0.5, "formation_energy_eV_per_atom": -1.269, "structure_is_by_analogy": true}, {"formula": "Tl4ZnI6", "space_group": "Ama2", "share_of_atoms": 0.393, "formation_energy_eV_per_atom": -0.722, "structure_is_by_analogy": true}, {"formula": "ZnI2", "space_group": "I4_1/acd", "share_of_atoms": 0.107, "formation_energy_eV_per_atom": -0.673, "structure_is_from": "the Materials Project"}], "energy_above_that_mixture_meV_per_atom": 6}, "notes_on_the_results": {"notes": ["Through its 8 I, Tl shares edges with 4 Tl and 3 Zn, and corners with 2 Tl and 2 Zn. Through its 4 I, Zn shares edges with 3 Tl, and corners with 2 Tl. That count leaves out K.", "No moments survive from a start with parallel spins.", "The band gap is indirect, from Γ to a point near k = (0.18, 0, −0.04). At their nearest, the two edges' k-points lie 0.15 Å⁻¹ apart. The least direct gap lies at Γ. Here k is in the reciprocal axes of the conventional cell."], "on_the_method": {"known_error": "On compounds with a large volume per atom in our tests, it missed measured formation enthalpies by 0.06 eV per atom and volumes by 1.7% on average. Its competing phases and elements may have used any of our builds. Put on one zero, their energies agreed within 0.13 meV per atom in nine of ten, but about one magnetic run in fifty ended in another state."}}, "run_times": {"relaxation_and_ground_state": ["The learned potential PET-MAD, first guess at the structure, which DFT may not use (14 atoms): 11 s on 4 vCPUs (Intel Xeon).", "Our DFT code, r²SCAN+rVV10 single point (14 atoms, 3×3×3 k-mesh, spin-polarised): 15 s on 16 vCPUs (Intel Xeon).", "Our DFT code, r²SCAN+rVV10 single point (14 atoms, 18 k-points): 11 s on 4 vCPUs (Intel Xeon).", "Our DFT code, r²SCAN+rVV10 relaxation, 2 runs (14 atoms): 17 s (72 k-points, 2 steps) and 20 s (3×3×3 k-mesh, 7 steps) on 16 vCPUs (Intel Xeon).", "Our DFT code, r²SCAN+rVV10 single point with band energies, 3 runs (14 atoms, 3×3×3 k-mesh): from 7 s (bands at 10 k-points) to 20 s (bands at 55 k-points) on 16 vCPUs, summing to 37 s.", "Our DFT code, r²SCAN+rVV10 single point with band energies (14 atoms, 3×3×3 k-mesh, bands at 5 k-points): 28 s on 4 vCPUs (Intel Xeon).", "Our DFT code, r²SCAN+rVV10+SOC single point with band energies, 2 runs (14 atoms, 18 k-points): 10 s (bands at 14 k-points) and 13 s (with a search for the band edges over many further k-points) on 16 vCPUs (AMD EPYC).", "Together these used 33 vCPU-minutes."]}}